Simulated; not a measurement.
{"formula": "Hf3Pd12Al", "space_group": "P4/mmm", "property": "optical response and colour of a metal", "method": {"name": "r²SCAN", "program": "dft", "known_error": "In our tests on 21 metals, its reflectance near 633 nm missed the measured one by 4 percentage points in the median, but by 19 to 28 in copper, TiN and AuAl₂, and in an earlier test by 38 in VN."}, "notes": ["The spectrum is that of independent particles, without local fields or spin–orbit coupling. The free electrons' damping isn't calculated, but taken as 0.1 eV. The transitions between bands are smeared by 0.1 eV, and their lifetimes, which would smooth peaks and dips, are left out.", "A reflectance is a flat surface's at normal incidence, and the colour is that of its mirror reflection in daylight. They and ε are means over polarisations. The film is free-standing and has that mean ε, and the sunlight is AM1.5G. The sphere is far smaller than the wavelength, and a value for a range is a mean over photon energy.", "The lowest plasmon is taken as the first energy at which ε₁ rises through zero with an ε₂ under 2, or under 5 if that zero is sharp. The strongest peak of energy loss can lie far higher. Over 8 eV ε₁ often grazes zero, so the plasmon can be many eV wide, and another zero could have counted. Its energy hasn't been tested against measurement."], "structure": {"cell": {"a": 3.963, "c": 15.756}, "sites": [["Hf", "1a", 0, 0, 0], ["Hf", "2g", 0, 0, 0.2569], ["Pd", "1c", 0.5, 0.5, 0], ["Pd", "1d", 0.5, 0.5, 0.5], ["Pd", "2h", 0.5, 0.5, 0.2522], ["Pd", "4i", 0, 0.5, 0.1261], ["Pd", "4i", 0, 0.5, 0.3791], ["Al", "1b", 0, 0, 0.5]], "relaxed_in": "r²SCAN", "starting_structure": "a calculated one from the Alexandria database"}, "values": {"unscreened_plasma_energy_of_free_electrons_eV": 2.59, "least_unscreened_plasma_energy_over_polarisations_eV": 1.76, "polarisation_of_plasmon_and_onset": "across c", "lowest_plasmon_eV": 9.66, "interband_onset_eV": null, "reflectance_percent": {"450 nm": 62, "550 nm": 62, "633 nm": 56, "650 nm": 56}, "permittivity_at_633_nm": {"ε1": 21, "ε2": 31}, "interband_ε2": {"0.5 eV": 21, "0.75 eV": 17, "1 eV": 12, "1.25 eV": 13, "1.5 eV": 21, "2 eV": 32, "3 eV": 21, "5 eV": 7.8}, "colour_CIELAB": {"L*": 82, "a*": -3, "b*": -2, "C*": 3}, "sunlight_absorbed_by_an_opaque_piece_percent": 45, "daylight_through_a_10_nm_film_percent": 10, "width_of_hyperbolic_range_eV": 0.0, "absorption_of_a_small_sphere_in_water_um2_per_um3": {"400 to 700 nm": 7.9, "700 to 1350 nm": 2.1}, "mean_interband_ε2_from_800_to_2500_nm": 16}, "ground_state": {"method": "r²SCAN", "program": "dft", "energy_above_hull_meV_per_atom": 0, "magnetic_order": "none"}, "notes_on_the_results": {"notes": ["The free electrons' plasma energy is 2.59 eV (2.9 across c and 1.8 along c). The plasmon is given for light polarised across c, where the crystal conducts best. That polarisation's ε₁ first rises through zero at 0.56 eV, but with an ε₂ of 15 that is too damped to count as a plasmon. The lowest zero that is sharp, or has little loss, is the plasmon at 9.66 eV.", "Up to 8 eV, the mean ε₂ of the transitions between bands has a local peak of 41 at 2.3 eV. For light polarised across c, the ε₂ of the transitions between bands is already over 1 at 0.3 eV, the lowest energy that is looked at, so no onset is given. A clear window, in which it stays under 1 just above the plasmon, is looked for only where the plasmon lies under 5 eV.", "The absorption of a small sphere of it in water has no strong, clear peak between 0.5 and 5 eV, but rises to 68 μm² per μm³ by 5 eV. The sphere's plasmon needs ε₁ near −3.5 and a small ε₂.", "From 0.3 eV, the lowest energy that is looked at, to 0.56 eV, ε₁ is negative for one polarisation and positive for another, and that is the widest of several such stretches. But to count as hyperbolic it has to be larger in size than ε₂ in both, and no such range is 0.05 eV wide. Within that stretch it comes nearest at 0.49 eV, where ε is −9.7 + 19i across c and 20 + 40i along c."]}, "run_times": {"this_property": ["r²SCAN single point with independent-particle optics (16 atoms, 256 k-points, 128-point k-mesh for the optics, 299 bands, k·p interpolation between the k-points): 10 min on 4 vCPUs (Intel Xeon)."]}}